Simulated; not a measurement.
{"formula": "Cs2ZnBr4", "space_group": "Pnma", "property": "lattice thermal conductivity", "of": {"temperature_K": 600}, "method": {"name": "the phonons' Boltzmann equation with three-phonon, four-phonon and isotope scattering, and wave-like tunnelling between branches, on forces from r²SCAN+rVV10", "program": "The DFT code, phono3py 4.13 and FourPhonon 1.3, with our own scripts for the force constants", "known_error": "In our tests near 300 K, some in PBEsol, crystals that were too anharmonic for this method or had imaginary modes came out at 0.3 to 4 times the measured value."}, "notes": ["An element's sites are numbered in the order in which the structure lists them.", "Wavevectors q are in the reciprocal axes of the conventional cell.", "The remaining notes are on the crystal's structure and ground state.", "The gap of a halide in r²SCAN+rVV10 is typically 25 to 35% too narrow, by our tests."], "caution": "Some of these results are doubtful; see the notes after them.", "structure": {"cell": {"a": 10.167, "b": 7.628, "c": 13.268}, "sites": [["Cs", "4c", 0.0264, 0.25, 0.1657], ["Cs", "4c", 0.3623, 0.25, 0.8971], ["Zn", "4c", 0.2609, 0.25, 0.5789], ["Br", "4c", 0.1889, 0.25, 0.4065], ["Br", "4c", 0.4953, 0.25, 0.6062], ["Br", "8d", 0.1681, -0.0067, 0.6543]], "relaxed_in": "r²SCAN+rVV10", "starting_structure": "a measured one from the Crystallography Open Database"}, "values": {"conductivity_W_per_m_K": null}, "ground_state": {"method": "r²SCAN+rVV10", "program": "dft", "energy_above_hull_meV_per_atom": 0, "magnetic_order": "none"}, "notes_on_the_results": {"notes": ["The conductivity isn't settled, since in displacements as large as thermal motion's at 600 K the cubic forces are 42.9% of the harmonic ones, and we trust force constants of the lattice at rest only up to 30%. The fitted force constants give no imaginary phonon.", "Its phonons' widths are on average 46.3% of their frequencies, counting none as over 100%, where we trust this perturbation theory only up to 8%. Without four-phonon scattering, whose calculated rates are unsure once they are so high, the mean width would be 20.2%. The solution itself came to 0.14 W/(m K), as a mean over directions. That and the figures below may be far off, and count as no values. In our tests, crystals that were too anharmonic mostly came out at 0.4 to 0.9 times their measured conductivities, but CuI at 4 times. The force constants were fitted to the forces in 50 randomly displaced supercells, with Born charges found by perturbation theory with r²SCAN.", "By direction, the solution came to 0.15 W/(m K) along a, 0.14 along b and 0.14 along c.", "The heat capacity is 1.12 MJ/(m³ K). In displacements as large as classical thermal motion's, the cubic forces are 43% of the harmonic ones. The strongest bonds set that figure, which says little of a loosely held atom. Over all the modes, most of which carry little heat, the phonons' widths are on average 46.3% of their frequencies, and would be 20.2% without four-phonon scattering. Four-phonon collisions make 45% of the scattering of those that carry the heat.", "Half of the heat is carried by phonons below 16 cm⁻¹, and nine tenths below 86, in a spectrum that reaches 236 and whose widest gap runs from 110 to 179. Half is carried by free paths of over 1.0 nm, in modes that hold 0.55% of the heat capacity. Half is carried by phonons that are faster than 1.1 km/s, and half by those that live longer than 0.78 ps. These medians follow whichever modes still carry the heat, so more scattering can raise them.", "By frequency, in steps of 20 cm⁻¹ from zero, the shares of the heat are 59, 16, 8, 7, 5 and 2%, with 5% above 120. By branch, counted from the lowest at each wavevector, the first 6 carry 20, 29, 9, 1, 4 and 3%, and the other 78 together 35%.", "These are the 8 modes with the largest shares of the heat on this mesh of 175 wavevectors, each with its number of equivalent wavevectors, its frequency, speed and lifetime, and their joint share: branch 2 at q = (0, 0, 1/5), ×2, 6 cm⁻¹, 1.2 km/s, 16 ps, 7.0%; branch 2 at q = (0, 1/7, 0), ×2, 8 cm⁻¹, 1.3 km/s, 7.0 ps, 4.8%; branch 1 at q = (1/5, 0, 0), ×2, 7 cm⁻¹, 1.1 km/s, 7.5 ps, 4.3%; branch 2 at q = (1/5, 0, 1/5), ×4, 11 cm⁻¹, 1.4 km/s, 2.2 ps, 2.9%; branch 3 at q = (0, 0, 1/5), ×2, 12 cm⁻¹, 2.2 km/s, 1.9 ps, 2.8%; branch 2 at q = (1/5, 1/7, 1/5), ×8, 14 cm⁻¹, 1.3 km/s, 1.3 ps, 2.7%; branch 1 at q = (1/5, 0, 1/5), ×4, 10 cm⁻¹, 1.1 km/s, 2.7 ps, 2.5%; branch 1 at q = (0, 1/7, 1/5), ×4, 10 cm⁻¹, 1.2 km/s, 2.4 ps, 2.4%. The modes nearest Γ also stand for the longer waves that the mesh misses, so their shares, and those of the lowest frequencies, depend on the mesh. The four-phonon rates are sampled at random, so the lifetime and share of a mode that is scattered mostly that way can be far off.", "It would be 19% higher without four-phonon scattering, the same with one isotope of each element, and the same by relaxation times, which treat every collision as resisting the flow. Tunnelling between modes gives 85% of it, or 0.12 W/(m K), which is left out of the shares of the heat above. Our own correction for the longest sound waves, which phono3py's mesh samples poorly, gives 2% of the conductivity. In grains of 100 nm, whose walls scatter every phonon, it is 0.14 W/(m K), or 100% as much. That includes 0.12 W/(m K) of tunnelling, which was calculated again with the walls' scattering added to the modes' widths. Of the heat in those grains, tunnelling aside, half is carried below 17 cm⁻¹ and nine tenths below 89, and the lowest three branches carry 56%. With tunnelling, the conductivity within such a grain is 0.15 W/(m K) along a, 0.14 along b and 0.14 along c. Tunnelling isn't calculated again for the mean values without four-phonon scattering and with one isotope of each element, but is held at 0.12 W/(m K).", "By the fitted force constants, the lowest optical mode at Γ is 17 cm⁻¹, with 79% of its kinetic energy on Br (60% on Br3 and 18% on Br2) and 12% on Cs (12% on Cs1); and the lowest mode of the waves that double the cell, at q = (0, 0, 1/2), is 12 cm⁻¹, moving the atoms mostly along b, with 59% of its kinetic energy on Br (37% on Br3 and 17% on Br2), 30% on Cs (18% on Cs1 and 13% on Cs2) and 11% on Zn. Under 40 cm⁻¹ the fit can be off by tens of cm⁻¹, and can hide a weak instability. A mode can be low because its atoms are heavy, so these shares needn't show which atom is held most loosely.", "At 600 K its phonons are strongly damped. Heat then also shifts their frequencies, which is left out, and can change the value by a third or more.", "A separate calculation of its harmonic spectrum, by frozen waves, found no imaginary mode at its own wavevectors."]}, "run_times": {"this_property": ["Drawing of randomly displaced supercells: 2 s on 4 vCPUs (AMD EPYC).", "r²SCAN+rVV10 single point, 54 runs: from 9 s (84 atoms, 1 k-point) to 35 s (140 atoms, 2 k-points) on 16 vCPUs (AMD EPYC), summing to 17 min.", "r²SCAN DFPT permittivity and Born charges with their ground state (28 atoms, 12 k-points, further k-points of its own for the field's response): 59 s on 16 vCPUs (AMD EPYC).", "phono3py and FourPhonon, phonon Boltzmann transport with three-phonon scattering and randomly sampled four-phonon processes, after a fit of force constants to given forces (28 atoms, 175 three-phonon q-points): 4.0 min on 16 vCPUs (AMD EPYC).", "Together these used 5.8 vCPU-hours."]}}